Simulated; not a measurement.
{"formula": "MgHgTe2", "space_group": "R3m", "property": "large polarons", "method": {"name": "r²SCAN+rVV10, by Fröhlich's model and Feynman's solution of it, from the band masses, the Born charges and the vibrations at Γ, with the response to a field in r²SCAN", "program": "dft", "known_error": "In our tests on six simple semiconductors and halides, the electrons' coupling lay within 20% of the value that follows from measurements in five (listed by Devreese, arXiv:cond-mat/0004497) and was half of it in CuCl (whose measured phonon we took from memory), and holes, edges of d or f bands and compounds of Pb, Bi or Po weren't tested."}, "notes": ["Spin–orbit coupling is left out. Where the edge is made of the p, d or f levels of Hg or Te, it can change a mass severalfold, and the other values change with the mass.", "Masses are in electron masses, at the polar phonons' energy from each band edge, and α is the Fröhlich coupling. The model leaves out short-range forces, which can trap a carrier whatever its α.", "The remaining notes are on the crystal's structure and ground state.", "The ground state's two gaps alone don't show whether spin–orbit coupling has inverted the bands.", "Without spin–orbit coupling, a narrow gap in r²SCAN+rVV10 of a compound of Sb, Te, Hg or Tl can be too wide as well as too narrow.", "With spin–orbit coupling a gap in r²SCAN+rVV10 is usually too narrow, unless the bands are inverted, so it needn't be nearer the real one than the gap without."], "caution": "Some of these results are doubtful; see the notes after them.", "values": {"electron_frohlich_coupling": null, "electron_polaron_binding_meV": null, "electron_polaron_mass_m_e": null, "hole_frohlich_coupling": null, "hole_polaron_binding_meV": null, "hole_polaron_mass_m_e": null, "mean_longitudinal_polar_phonon_meV": null}, "structure": {"cell": {"a": 4.598, "c": 22.305}, "sites": [["Mg", "3a", 0, 0, 0], ["Hg", "3a", 0, 0, 0.4982], ["Te", "3a", 0, 0, 0.371], ["Te", "3a", 0, 0, 0.8747]], "relaxed_in": "r²SCAN+rVV10", "starting_structure": "a calculated one from the Alexandria database"}, "ground_state": {"method": "r²SCAN+rVV10", "program": "dft", "energy_above_hull_meV_per_atom": 11, "magnetic_order": "none"}, "notes_on_the_results": {"notes": ["A polar vibration is so soft that the coupling depends on small errors in the forces. The lowest polar one lies at 26 cm⁻¹, and its kinetic energy is 62% Te, 27% Hg and 11% Mg. Adding (2.5 meV)² to the square of each vibration's energy changes the coupling by more than our limit of 8%.", "ε∞ is 8.44 and ε₀ is 13.3, and 1/ε∞ − 1/ε₀, as a mean over directions, is 0.0431. The longitudinal polar modes that screen most lie between 3 and 33 meV. One mean stands for them only roughly. Of all this, only ε∞ counts as a value.", "Electrons, at Γ: the conductivity mass is 0.064, and α uses ⟨√m⟩² = 0.065. Summed over the polar modes, α is 0.34, and with a mean phonon of 16 meV the length √(ħ/2mω) is 60.1 Å. The polaron is bound by 5.6 meV, and its mass is 0.068. None of these numbers for the electrons counts as a value, since they rest on that soft vibration.", "Holes, at Γ: the conductivity mass is 0.49, and α uses ⟨√m⟩² = 0.46, over 2 bands. Summed over the polar modes, α is 0.90, and with a mean phonon of 16 meV the length √(ħ/2mω) is 22.5 Å. The polaron is bound by 15.0 meV, and its mass is 0.59. With the band's anisotropy, the coupling is taken to add to the polaron's mass as α = 1.04 would in a round band. By direction and band, the masses run from about 0.061 to 4.1 or more, so one mass stands for them only roughly. None of these numbers for the holes counts as a value, since they rest on that soft vibration.", "With so narrow a calculated gap, ε∞ and a light band's mass can be far off, and the polarons' values with them."]}, "run_times": {"this_property": ["r²SCAN+rVV10 finite-difference Γ-point phonons with their ground state (4 atoms, 256 k-points): 15 s on 16 vCPUs (AMD EPYC).", "r²SCAN DFPT permittivity and Born charges with their ground state (4 atoms, 256 k-points, 256-point k-mesh for the density and further k-points of its own for the field's response): 35 s on 16 vCPUs (AMD EPYC).", "r²SCAN+rVV10 single point with band energies (4 atoms, 196 k-points, bands at 56 k-points): 9 s on 4 vCPUs (AMD EPYC).", "Together these used 14 vCPU-minutes."]}}